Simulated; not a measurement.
{"material": "amorphous SiO₂/largely crystalline HfO₂ with an oxide layer of 75% Sc and 25% Y", "family": "dipole layers between amorphous silica and largely crystalline hafnia", "design": {"dopant": "Y", "codopant": "Sc", "share": 75}, "added_cations_1e14_per_cm2": {"Sc": 5.44, "Y": 1.81}, "method": "Learned potentials made this structure. NEP89 quenched the two films, and PET-MAD relaxed them, and then, with every mass set to 25 u, melted the middle of the stack at 5000 K, held it at 3200 K for 4.5 ps, cooled it to 1400 K in 9 ps and then to 100 K, and relaxed it. r²SCAN at 500 eV (PAW, Γ point, dipole correction) then relaxed it for up to 12 steps, towards 0.12 eV/Å. Atoms tagged 0 stayed where the potentials put them, and those tagged 2 moved as one body. The undoped stacks' and crystalline oxides' values were calculated beforehand in the DFT code, with the same PAW files. A threshold shift is the vacuum step of a blank, which is the same stack with a layer of HfO₂, less this stack's.", "check_against_measurements": "This method missed its check: for six elements, differences between mean shifts were 0.32 V off, where 0.25 was allowed and predicting no change gives 0.44. That supports a large change's direction, and not its size. The other quantities are unchecked. Measured with Sc alone, in other stacks: −0.05 V for a whole film of its oxide, with fixed charge taken out (Adachi et al., ECS Transactions 11(4), 157, 2007). Measured with Y alone, in other stacks: −0.14 V for 0.1 nm of its oxide, and −0.22 V for 0.7 nm (Zheng et al., IEEE Transactions on Electron Devices, 2022).", "limits": "There is no silicon channel, gate metal or fixed charge, and the layer was put at the interface by hand. The potentials have no explicit long-range electrostatics. PET-MAD's energies favour large dipoles more than r²SCAN's do, so it probably exaggerates differences between layers. The slab's free faces can set its gap. The melt's height is fixed by an assumed volume for each oxide, which the added thickness mostly repeats.", "note": "This is one small glass. Its step scatters from glass to glass by 0.6 to 1.2 V, depending on the layer, so only the mean of many is a prediction. A state's shares are as the DFT code divides it among the atoms, and another division would give other shares.", "zero_of_the_shifts": "The blank only adds HfO₂ to HfO₂, which should shift nothing, yet its vacuum step lies 0.26 ± 0.05 V from that of the stack with no layer, for an unknown cause. So the zero of these shifts is unsure by about that much, and those from the blank were mostly more negative than the measured ones. This layer's mean shift is negative from the blank and positive from the stack with no layer, so the calculation doesn't show which way it moves a threshold.", "threshold_shift_of_all_cells_V": {"mean": -0.136, "standard_error": 0.066, "cells": 128, "mean_from_the_stack_with_no_layer": 0.129}, "r2SCAN": {"vacuum_step_hafnia_less_silica_eV": -0.484, "slab_gap_eV": 3.42, "highest_filled_state_shares": {"O": 0.95, "Si": 0.0, "Hf": 0.04, "Sc": 0.0, "Y": 0.01}, "lowest_empty_state_shares": {"O": 0.29, "Si": 0.02, "Hf": 0.02, "Sc": 0.66, "Y": 0.0}, "threshold_shift_V": -1.307, "largest_force_left_eV_per_angstrom": 0.432, "dopants": {"Sc": {"effective_coordination_number": 4.66, "oxygen_bond_angstrom": 2.054, "share_of_its_oxygens_on_Si": 0.38, "share_of_its_oxygens_on_Hf": 0.71}, "Y": {"effective_coordination_number": 6.33, "oxygen_bond_angstrom": 2.288, "share_of_its_oxygens_on_Si": 0.29, "share_of_its_oxygens_on_Hf": 0.86}}, "Si_O_Si_bridges": 42, "oxygens_on_one_Si": 12, "O_O_bonds": 0}, "structure_from_the_learned_potentials": {"cell_angstrom": [10.5, 10.5, 29.0], "elements": "O O Si O Si O Si O O O O Si O Si O O Si O O O O O O Si O O O O Si O O O Si Si Si O O Si O O Si O Si O O Si Si O O Si O Si Si O Si Si O O O O O O O O O O O Si O O Si Si Hf O O Hf O Hf Hf O O O O O O Hf O Hf O O O O O Hf Hf O Hf Hf O O Hf Hf O O Hf Hf Hf O O Hf O Hf O O O O O O Hf Hf O O O Hf O Hf O O O O O O O O O O O O Hf O O O Hf Hf O O O Sc O Sc O Y O Sc Sc Sc Sc O O O O O O Y", "tags": "11100011000100101010111111001111011110100100110001010000101110011011010122222211221222221121222212211121121121211122221212121121112111112112112111111111111111111111", "positions_angstrom": [[6.904, 3.519, 10.984], [2.261, 4.826, 9.86], [1.829, 6.045, 10.806], [10.055, 2.446, 9.073], [4.059, 4.326, 6.123], [10.076, 6.903, 7.915], [3.109, 7.812, 12.62], [6.774, 2.821, 13.641], [9.13, 8.247, 6.036], [6.52, 6.773, 7.878], [8.006, 0.011, 5.968], [5.02, 9.433, 10.819], [5.602, 4.932, 6.057], [1.937, 6.441, 5.815], [1.251, 7.265, 9.883], [5.473, 0.71, 6.706], [6.501, 9.74, 13.258], [7.048, 4.171, 8.11], [8.817, 4.363, 12.684], [9.766, 10.467, 7.821], [9.567, 0.615, 10.399], [5.464, 8.211, 9.852], [4.317, 0.192, 10.078], [3.237, 1.294, 9.595], [4.997, 4.929, 9.671], [8.941, 7.031, 12.103], [3.003, 5.303, 5.277], [2.064, 6.485, 7.44], [8.825, 9.767, 14.897], [5.235, 0.076, 13.797], [3.79, 2.78, 9.863], [3.734, 7.203, 13.976], [3.913, 1.186, 6.55], [8.572, 6.599, 10.595], [6.561, 4.53, 9.724], [6.375, 9.784, 11.644], [3.126, 6.523, 11.608], [9.46, 9.825, 6.331], [7.122, 5.911, 10.368], [7.665, 1.368, 8.163], [1.809, 9.397, 6.073], [8.273, 7.9, 9.657], [6.841, 5.403, 7.055], [6.835, 9.361, 8.082], [7.912, 10.376, 13.676], [10.045, 4.468, 11.603], [6.793, 7.977, 8.937], [0.389, 10.054, 5.547], [3.007, 0.001, 5.84], [4.45, 0.136, 15.198], [3.948, 2.685, 5.831], [3.627, 4.246, 9.197], [1.074, 7.456, 8.276], [0.328, 6.162, 5.51], [9.141, 1.09, 8.837], [9.542, 6.713, 6.388], [5.065, 1.376, 16.067], [3.537, 4.511, 7.604], [4.681, 9.216, 15.975], [6.431, 5.323, 13.135], [0.794, 5.505, 12.036], [3.166, 1.264, 7.995], [1.465, 8.93, 7.635], [1.751, 1.183, 10.272], [3.95, 8.959, 11.909], [2.218, 7.992, 5.311], [9.395, 8.326, 14.377], [7.183, 3.922, 12.585], [8.254, 5.712, 6.275], [0.194, 2.994, 11.491], [6.946, 0.243, 7.212], [0.251, 1.788, 10.407], [9.907, 8.833, 23.285], [2.903, 2.336, 21.717], [8.152, 4.74, 23.712], [8.156, 0.925, 22.197], [9.901, 2.338, 21.714], [4.654, 0.925, 22.2], [1.101, 5.202, 18.311], [8.238, 1.326, 20.066], [2.903, 7.583, 21.7], [1.155, 9.977, 23.717], [8.165, 8.935, 19.765], [8.158, 9.982, 23.718], [9.905, 5.056, 21.898], [6.406, 8.834, 23.29], [6.404, 10.31, 21.908], [1.156, 6.171, 22.18], [1.187, 3.749, 19.732], [6.14, 4.029, 17.377], [4.652, 9.981, 23.723], [4.751, 6.418, 16.194], [9.91, 7.584, 21.698], [2.905, 3.589, 23.298], [6.404, 3.592, 23.293], [8.153, 2.296, 23.669], [2.948, 2.6, 19.568], [9.903, 3.59, 23.296], [9.906, 10.31, 21.902], [6.56, 6.477, 18.023], [3.007, 2.465, 16.108], [4.671, 5.255, 18.161], [4.656, 2.294, 23.674], [4.709, 3.73, 19.587], [6.495, 7.749, 19.66], [1.155, 0.924, 22.196], [9.868, 2.626, 19.548], [8.084, 3.741, 19.203], [1.155, 7.535, 23.656], [9.827, 7.718, 19.564], [1.155, 4.734, 23.714], [8.197, 4.923, 17.454], [1.196, 8.953, 19.993], [4.653, 6.386, 19.921], [6.405, 5.057, 21.892], [8.158, 7.541, 23.651], [6.4, 2.336, 21.713], [2.907, 5.054, 21.9], [2.913, 7.862, 19.623], [8.156, 6.174, 22.178], [2.93, 3.964, 17.743], [4.656, 4.738, 23.714], [8.15, 6.478, 20.13], [2.904, 8.832, 23.288], [4.605, 8.945, 19.842], [6.365, 7.858, 16.354], [1.15, 2.291, 23.67], [2.812, 6.51, 18.003], [9.726, 0.459, 15.453], [2.911, 0.589, 15.15], [6.407, 7.587, 21.699], [2.754, 9.19, 17.937], [1.183, 1.214, 20.06], [10.138, 3.852, 17.718], [7.787, 9.345, 16.102], [10.072, 1.291, 18.022], [4.658, 7.54, 23.651], [6.254, 9.0, 18.02], [6.437, 2.54, 19.563], [2.905, 10.308, 21.904], [9.815, 6.282, 18.049], [4.549, 1.212, 20.041], [4.655, 6.173, 22.179], [1.144, 10.333, 18.537], [8.263, 3.419, 16.046], [6.388, 1.163, 18.198], [1.197, 6.655, 15.358], [0.357, 7.146, 13.725], [2.811, 1.333, 17.945], [6.306, 2.888, 15.598], [1.629, 8.323, 12.919], [2.85, 7.749, 16.095], [1.133, 6.4, 19.983], [10.004, 2.331, 16.165], [4.691, 10.395, 18.425], [7.809, 6.808, 13.764], [4.756, 5.532, 14.377], [1.243, 2.897, 15.535], [7.658, 6.312, 15.707], [4.321, 3.766, 15.111], [10.124, 9.126, 18.039], [6.451, 8.221, 13.962], [9.552, 5.286, 10.27], [8.203, 10.353, 18.142]]}, "structure_after_r2SCAN": {"cell_angstrom": [10.5, 10.5, 29.0], "elements": "O O Si O Si O Si O O O O Si O Si O O Si O O O O O O Si O O O O Si O O O Si Si Si O O Si O O Si O Si O O Si Si O O Si O Si Si O Si Si O O O O O O O O O O O Si O O Si Si Hf O O Hf O Hf Hf O O O O O O Hf O Hf O O O O O Hf Hf O Hf Hf O O Hf Hf O O Hf Hf Hf O O Hf O Hf O O O O O O Hf Hf O O O Hf O Hf O O O O O O O O O O O O Hf O O O Hf Hf O O O Sc O Sc O Y O Sc Sc Sc Sc O O O O O O Y", "tags": "11100011000100101010111111001111011110100100110001010000101110011011010122222211221222221121222212211121121121211122221212121121112111112112112111111111111111111111", "positions_angstrom": [[7.017, 3.59, 11.017], [2.328, 4.902, 9.862], [1.878, 6.125, 10.781], [10.055, 2.446, 9.073], [4.059, 4.326, 6.123], [10.076, 6.903, 7.915], [3.348, 7.805, 12.666], [6.813, 3.147, 13.74], [9.13, 8.247, 6.036], [6.52, 6.773, 7.878], [8.006, 0.011, 5.968], [5.064, 9.507, 10.8], [5.602, 4.932, 6.057], [1.937, 6.441, 5.815], [1.204, 7.305, 9.878], [5.473, 0.71, 6.706], [6.659, 10.208, 13.01], [7.048, 4.171, 8.11], [8.967, 4.405, 12.684], [9.766, 10.467, 7.821], [9.553, 0.628, 10.406], [5.507, 8.221, 9.913], [4.202, 0.135, 10.045], [3.194, 1.301, 9.589], [5.049, 4.906, 9.693], [9.121, 7.116, 11.977], [3.003, 5.303, 5.277], [2.064, 6.485, 7.44], [9.002, 10.142, 14.645], [5.484, 0.648, 13.583], [3.76, 2.782, 9.865], [4.018, 6.99, 13.854], [3.913, 1.186, 6.55], [8.692, 6.63, 10.494], [6.624, 4.541, 9.731], [6.433, 10.11, 11.408], [3.16, 6.748, 11.461], [9.46, 9.825, 6.331], [7.236, 5.947, 10.257], [7.665, 1.368, 8.163], [1.809, 9.397, 6.073], [8.308, 7.95, 9.606], [6.841, 5.403, 7.055], [6.835, 9.361, 8.082], [8.161, 10.688, 13.332], [10.159, 4.515, 11.59], [6.793, 7.977, 8.937], [0.389, 10.054, 5.547], [3.007, 0.001, 5.84], [4.448, 0.557, 14.823], [3.948, 2.685, 5.831], [3.665, 4.258, 9.205], [1.074, 7.456, 8.276], [0.328, 6.162, 5.51], [9.141, 1.09, 8.837], [9.542, 6.713, 6.388], [4.954, 1.526, 16.029], [3.537, 4.511, 7.604], [4.578, 9.527, 15.387], [6.67, 5.61, 12.918], [0.902, 5.566, 12.036], [3.166, 1.264, 7.995], [1.465, 8.93, 7.635], [1.718, 1.16, 10.253], [4.158, 9.039, 12.046], [2.218, 7.992, 5.311], [9.571, 8.632, 14.226], [7.308, 4.108, 12.598], [8.254, 5.712, 6.275], [0.286, 3.032, 11.462], [6.946, 0.243, 7.212], [0.238, 1.8, 10.414], [9.941, 9.489, 22.956], [2.937, 2.992, 21.387], [8.186, 5.396, 23.383], [8.189, 1.582, 21.868], [9.935, 2.994, 21.384], [4.688, 1.582, 21.871], [1.093, 5.854, 17.863], [8.244, 1.956, 19.734], [2.937, 8.24, 21.371], [1.189, 10.634, 23.388], [8.167, 9.596, 19.414], [8.192, 10.638, 23.389], [9.939, 5.712, 21.568], [6.439, 9.49, 22.96], [6.437, 10.966, 21.579], [1.19, 6.827, 21.851], [1.209, 4.401, 19.365], [6.203, 4.618, 17.299], [4.685, 10.637, 23.394], [4.802, 6.933, 16.133], [9.944, 8.24, 21.368], [2.939, 4.245, 22.969], [6.438, 4.248, 22.964], [8.187, 2.952, 23.34], [2.939, 3.26, 19.247], [9.937, 4.246, 22.966], [9.94, 10.966, 21.572], [6.678, 7.162, 17.745], [3.01, 2.903, 15.798], [4.661, 5.848, 17.994], [4.69, 2.95, 23.344], [4.714, 4.358, 19.413], [6.5, 8.448, 19.335], [1.189, 1.581, 21.866], [9.934, 3.246, 19.238], [8.178, 4.411, 19.008], [1.189, 8.191, 23.327], [9.83, 8.312, 19.248], [1.189, 5.39, 23.384], [8.221, 5.494, 17.251], [1.248, 9.622, 19.692], [4.704, 7.049, 19.643], [6.439, 5.713, 21.563], [8.192, 8.198, 23.322], [6.434, 2.992, 21.384], [2.94, 5.71, 21.57], [2.918, 8.496, 19.304], [8.189, 6.83, 21.849], [2.999, 4.548, 17.478], [4.69, 5.394, 23.385], [8.172, 7.144, 19.82], [2.938, 9.488, 22.959], [4.604, 9.589, 19.506], [6.339, 8.437, 16.059], [1.184, 2.947, 23.341], [2.861, 7.095, 17.77], [9.824, 0.895, 15.206], [2.991, 1.191, 14.597], [6.441, 8.243, 21.37], [2.781, 9.77, 17.551], [1.209, 1.855, 19.732], [10.158, 4.437, 17.382], [7.892, 9.771, 15.8], [10.106, 1.881, 17.705], [4.692, 8.197, 23.322], [6.2, 9.702, 17.626], [6.499, 3.214, 19.233], [2.939, 10.965, 21.575], [9.755, 6.883, 17.73], [4.67, 1.85, 19.611], [4.689, 6.829, 21.85], [1.169, 10.924, 18.209], [8.252, 3.918, 15.895], [6.672, 2.011, 17.653], [1.159, 6.715, 15.591], [0.436, 7.211, 13.875], [2.759, 1.918, 17.628], [6.383, 3.101, 15.799], [1.956, 8.326, 13.356], [2.917, 8.064, 15.772], [1.115, 7.054, 19.606], [10.015, 2.875, 15.869], [4.629, 11.024, 18.063], [7.826, 7.252, 13.475], [5.352, 5.745, 14.558], [1.267, 3.425, 15.24], [7.399, 6.67, 15.341], [4.557, 4.061, 15.148], [10.166, 9.698, 17.716], [6.54, 8.702, 13.713], [9.665, 5.298, 10.234], [8.272, 10.956, 17.788]]}, "run_times": ["melt and quench of 2 cells with the learned potential PET-MAD, 64 runs (164 atoms): 3,015 to 5,520 s each on 4 vCPUs (AMD EPYC, Intel Xeon).", "r²SCAN relaxation, 128 runs (164 atoms): 101 to 997 s each on 16 vCPUs (AMD EPYC, Intel Xeon).", "HSE06 single point, 4 runs (164 atoms): 421 to 898 s each on 16 vCPUs (AMD EPYC, Intel Xeon)."]}